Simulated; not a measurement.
{"material": "amorphous Ba₂La₂O₅ on 4H-SiC", "family": "amorphous insulators on GaN and silicon carbide", "design": {"channel": "4H-SiC", "host": "Ba", "guest": "La", "share": 0.5, "nitrogen": 0}, "what": "one periodic stack of amorphous Ba₂La₂O₅ and 4H-SiC(0001), with two interfaces", "formula": "Ba18La18C120H24O57Si120", "method": "Quenched from the melt with the learned potential PET-MAD, and partly relaxed in r²SCAN with the channel's inner planes held. The barriers use this stack's line-up, HSE06 edges for the channel, and dielectric-dependent PBE0 edges for the vibrating glass. The channel is two mirrored halves, whose backs are capped with hydrogen and face each other across a gap.", "check_against_measurements": {"summary": "Barriers for holes were compared with 18 photoemission values from three groups, mostly of simple oxides on GaN. A change of insulator within one group's values was 0.63 eV off, against 1.03 eV for predicting no change, but among the metal oxides alone it was hardly better than predicting no change. Barriers for electrons failed the same check (1.6 eV off, no better than no change), and oxynitrides, the interface's own dipole and the other properties are unchecked.", "properties": {"barrier for holes": {"bar": "missed, with an error in a change of 0.63 eV, where 0.5 was allowed and predicting no change gives 1.03", "least_change_taken_as_resolved": "0.65 eV"}}, "failed": {"barrier for electrons": "an error in a change of 1.63 eV, against a bar of 0.50 and 1.60 for predicting no change"}}, "known_limit": "Against 12 measured cases on GaN and SiC, ten of this method's conduction edges were within about 0.8 eV, as often high as low. MgO's was about 3 eV too low, and that of an oxide of Al and Ti 1.5 eV too high. So a change in the barrier for electrons between insulators was no better than predicting none.", "caveats": ["By our own rule, a cell is partly crystallised if its cations' strongest Bragg peak is over half a perfect crystal's. Glassy ones have 0.15 to 0.4 of it, and some lie between.", "The hybrid's gaps of these glasses can miss those of real films by about 2 eV either way. Silica's is 9.9 eV against a measured 8.9 (Afanas'ev and Stesmans, 2000), and MgO's barriers on GaN are 2.3 eV for holes and 0.1 for electrons, against a measured 1.2 and 2.8 (Supardan and colleagues, 2019)."], "quench_ps": 13.8, "partly_crystallised": false, "strongest_bragg_peak_of_the_cations": 0.268, "barriers_ev": {"electrons": 0.19, "holes": 0.918}, "r2scan_gap_at_one_k_point_ev": 1.06, "largest_force_left_ev_angstrom": 0.165, "structure_from_learned_potential": {"lattice_angstrom": [[9.228, 5.328, 0.0], [-9.228, 5.328, 0.0], [0.0, 0.0, 49.543]], "sites_fractional": [["Si", 0.0069, 0.5017, 0.554], ["Si", 0.1758, 0.8334, 0.5539], ["Si", 0.0011, 0.0034, 0.5542], ["Si", 0.1711, 0.3375, 0.5547], ["Si", 0.3394, 0.6713, 0.552], ["Si", 0.3335, 0.1665, 0.5547], ["Si", 0.5023, 0.5011, 0.5557], ["Si", 0.6705, 0.843, 0.5544], ["Si", 0.5015, 0.0024, 0.5427], ["Si", 0.6617, 0.3313, 0.5543], ["Si", 0.839, 0.6714, 0.5563], ["Si", 0.8327, 0.1686, 0.5535], ["C", 0.1701, 0.6675, 0.54], ["C", 0.3336, 0.0024, 0.5396], ["C", 0.1687, 0.1691, 0.5415], ["C", 0.3371, 0.5021, 0.5411], ["C", 0.5042, 0.8361, 0.5387], ["C", 0.4989, 0.3339, 0.5412], ["C", 0.6703, 0.6713, 0.5429], ["C", 0.8361, 0.0041, 0.5405], ["C", 0.6691, 0.1708, 0.5396], ["C", 0.8344, 0.5005, 0.5427], ["C", 0.0057, 0.8358, 0.5423], ["C", 0.0021, 0.3337, 0.5411], ["Si", 0.1664, 0.6662, 0.5023], ["Si", 0.332, 0.0004, 0.5013], ["Si", 0.167, 0.1675, 0.503], ["Si", 0.3337, 0.4996, 0.5028], ["Si", 0.5009, 0.8327, 0.5009], ["Si", 0.4995, 0.334, 0.5029], ["Si", 0.6677, 0.6674, 0.5036], ["Si", 0.8343, 0.0006, 0.5026], ["Si", 0.6681, 0.1685, 0.5012], ["Si", 0.8333, 0.5006, 0.5034], ["Si", 0.0004, 0.8332, 0.5033], ["Si", 0.0008, 0.3333, 0.5028], ["C", 0.1667, 0.5, 0.4897], ["C", 0.3333, 0.8333, 0.4897], ["C", 0.1667, 1.0, 0.4897], ["C", 0.3333, 0.3333, 0.4897], ["C", 0.5, 0.6667, 0.4897], ["C", 0.5, 0.1667, 0.4897], ["C", 0.6667, 0.5, 0.4897], ["C", 0.8333, 0.8333, 0.4897], ["C", 0.6667, 1.0, 0.4897], ["C", 0.8333, 0.3333, 0.4897], ["C", 0.0, 0.6667, 0.4897], ["C", 0.0, 0.1667, 0.4897], ["Si", 0.1667, 0.5, 0.4515], ["Si", 0.3333, 0.8333, 0.4515], ["Si", 0.1667, 1.0, 0.4515], ["Si", 0.3333, 0.3333, 0.4515], ["Si", 0.5, 0.6667, 0.4515], ["Si", 0.5, 0.1667, 0.4515], ["Si", 0.6667, 0.5, 0.4515], ["Si", 0.8333, 0.8333, 0.4515], ["Si", 0.6667, 1.0, 0.4515], ["Si", 0.8333, 0.3333, 0.4515], ["Si", 0.0, 0.6667, 0.4515], ["Si", 0.0, 0.1667, 0.4515], ["C", 0.1667, 0.6667, 0.4388], ["C", 0.3333, 0.0, 0.4388], ["C", 0.1667, 0.1667, 0.4388], ["C", 0.3333, 0.5, 0.4388], ["C", 0.5, 0.8333, 0.4388], ["C", 0.5, 0.3333, 0.4388], ["C", 0.6667, 0.6667, 0.4388], ["C", 0.8333, 0.0, 0.4388], ["C", 0.6667, 0.1667, 0.4388], ["C", 0.8333, 0.5, 0.4388], ["C", 0.0, 0.8333, 0.4388], ["C", 0.0, 0.3333, 0.4388], ["Si", 0.1667, 0.6667, 0.4007], ["Si", 0.3333, 0.0, 0.4007], ["Si", 0.1667, 0.1667, 0.4007], ["Si", 0.3333, 0.5, 0.4007], ["Si", 0.5, 0.8333, 0.4007], ["Si", 0.5, 0.3333, 0.4007], ["Si", 0.6667, 0.6667, 0.4007], ["Si", 0.8333, 0.0, 0.4007], ["Si", 0.6667, 0.1667, 0.4007], ["Si", 0.8333, 0.5, 0.4007], ["Si", 0.0, 0.8333, 0.4007], ["Si", 0.0, 0.3333, 0.4007], ["C", 1.0, 0.5, 0.3881], ["C", 0.1667, 0.8333, 0.3881], ["C", 0.0, 0.0, 0.3881], ["C", 0.1667, 0.3333, 0.3881], ["C", 0.3333, 0.6667, 0.3881], ["C", 0.3333, 0.1667, 0.3881], ["C", 0.5, 0.5, 0.3881], ["C", 0.6667, 0.8333, 0.3881], ["C", 0.5, 1.0, 0.3881], ["C", 0.6667, 0.3333, 0.3881], ["C", 0.8333, 0.6667, 0.3881], ["C", 0.8333, 0.1667, 0.3881], ["Si", 1.0, 0.5, 0.3499], ["Si", 0.1667, 0.8333, 0.3499], ["Si", 0.0, 0.0, 0.3499], ["Si", 0.1667, 0.3333, 0.3499], ["Si", 0.3333, 0.6667, 0.3499], ["Si", 0.3333, 0.1667, 0.3499], ["Si", 0.5, 0.5, 0.3499], ["Si", 0.6667, 0.8333, 0.3499], ["Si", 0.5, 1.0, 0.3499], ["Si", 0.6667, 0.3333, 0.3499], ["Si", 0.8333, 0.6667, 0.3499], ["Si", 0.8333, 0.1667, 0.3499], ["C", 0.1667, 0.6667, 0.3371], ["C", 0.3333, 0.0, 0.3371], ["C", 0.1667, 0.1667, 0.3371], ["C", 0.3333, 0.5, 0.3371], ["C", 0.5, 0.8333, 0.3371], ["C", 0.5, 0.3333, 0.3371], ["C", 0.6667, 0.6667, 0.3371], ["C", 0.8333, 0.0, 0.3371], ["C", 0.6667, 0.1667, 0.3371], ["C", 0.8333, 0.5, 0.3371], ["C", 0.0, 0.8333, 0.3371], ["C", 0.0, 0.3333, 0.3371], ["H", 0.1667, 0.6667, 0.3155], ["H", 0.3333, 0.0, 0.3155], ["H", 0.1667, 0.1667, 0.3155], ["H", 0.3333, 0.5, 0.3155], ["H", 0.5, 0.8333, 0.3155], ["H", 0.5, 0.3333, 0.3155], ["H", 0.6667, 0.6667, 0.3155], ["H", 0.8333, 0.0, 0.3155], ["H", 0.6667, 0.1667, 0.3155], ["H", 0.8333, 0.5, 0.3155], ["H", 0.0, 0.8333, 0.3155], ["H", 0.0, 0.3333, 0.3155], ["Si", 0.9928, 0.4997, 0.9986], ["Si", 0.165, 0.8291, 0.9977], ["Si", 0.9993, 0.0025, 0.9979], ["Si", 0.1631, 0.3353, 0.9969], ["Si", 0.3343, 0.6672, 0.9976], ["Si", 0.3315, 0.1699, 0.9997], ["Si", 0.5095, 0.5043, 0.9988], ["Si", 0.6672, 0.8397, 0.9989], ["Si", 0.4947, 0.0034, 0.9985], ["Si", 0.6626, 0.3325, 0.0083], ["Si", 0.8319, 0.6707, 0.0085], ["Si", 0.8315, 0.1682, 0.9993], ["C", 0.1641, 0.6643, 0.0115], ["C", 0.328, 0.9998, 0.012], ["C", 0.164, 0.1688, 0.0116], ["C", 0.3364, 0.4999, 0.0105], ["C", 0.499, 0.8371, 0.0116], ["C", 0.4976, 0.3347, 0.0137], ["C", 0.6663, 0.6723, 0.0136], ["C", 0.8344, 0.0029, 0.0122], ["C", 0.6648, 0.1667, 0.0132], ["C", 0.8298, 0.5017, 0.014], ["C", 0.0017, 0.8358, 0.0121], ["C", 0.9979, 0.3358, 0.0118], ["Si", 0.1672, 0.6663, 0.0499], ["Si", 0.3319, 0.999, 0.0502], ["Si", 0.1655, 0.1673, 0.05], ["Si", 0.3333, 0.4997, 0.0495], ["Si", 0.4993, 0.834, 0.05], ["Si", 0.4983, 0.3332, 0.0519], ["Si", 0.6655, 0.668, 0.0518], ["Si", 0.8341, 0.0011, 0.0503], ["Si", 0.6661, 0.1654, 0.0516], ["Si", 0.8337, 0.5001, 0.0526], ["Si", 0.0016, 0.8352, 0.0512], ["Si", 0.0009, 0.334, 0.0501], ["C", 0.1667, 0.5, 0.0634], ["C", 0.3333, 0.8333, 0.0634], ["C", 0.1667, 1.0, 0.0634], ["C", 0.3333, 0.3333, 0.0634], ["C", 0.5, 0.6667, 0.0634], ["C", 0.5, 0.1667, 0.0634], ["C", 0.6667, 0.5, 0.0634], ["C", 0.8333, 0.8333, 0.0634], ["C", 0.6667, 1.0, 0.0634], ["C", 0.8333, 0.3333, 0.0634], ["C", 0.0, 0.6667, 0.0634], ["C", 0.0, 0.1667, 0.0634], ["Si", 0.1667, 0.5, 0.1016], ["Si", 0.3333, 0.8333, 0.1016], ["Si", 0.1667, 1.0, 0.1016], ["Si", 0.3333, 0.3333, 0.1016], ["Si", 0.5, 0.6667, 0.1016], ["Si", 0.5, 0.1667, 0.1016], ["Si", 0.6667, 0.5, 0.1016], ["Si", 0.8333, 0.8333, 0.1016], ["Si", 0.6667, 1.0, 0.1016], ["Si", 0.8333, 0.3333, 0.1016], ["Si", 0.0, 0.6667, 0.1016], ["Si", 0.0, 0.1667, 0.1016], ["C", 0.1667, 0.6667, 0.1144], ["C", 0.3333, 0.0, 0.1144], ["C", 0.1667, 0.1667, 0.1144], ["C", 0.3333, 0.5, 0.1144], ["C", 0.5, 0.8333, 0.1144], ["C", 0.5, 0.3333, 0.1144], ["C", 0.6667, 0.6667, 0.1144], ["C", 0.8333, 0.0, 0.1144], ["C", 0.6667, 0.1667, 0.1144], ["C", 0.8333, 0.5, 0.1144], ["C", 0.0, 0.8333, 0.1144], ["C", 0.0, 0.3333, 0.1144], ["Si", 0.1667, 0.6667, 0.1525], ["Si", 0.3333, 0.0, 0.1525], ["Si", 0.1667, 0.1667, 0.1525], ["Si", 0.3333, 0.5, 0.1525], ["Si", 0.5, 0.8333, 0.1525], ["Si", 0.5, 0.3333, 0.1525], ["Si", 0.6667, 0.6667, 0.1525], ["Si", 0.8333, 0.0, 0.1525], ["Si", 0.6667, 0.1667, 0.1525], ["Si", 0.8333, 0.5, 0.1525], ["Si", 0.0, 0.8333, 0.1525], ["Si", 0.0, 0.3333, 0.1525], ["C", 1.0, 0.5, 0.1651], ["C", 0.1667, 0.8333, 0.1651], ["C", 0.0, 0.0, 0.1651], ["C", 0.1667, 0.3333, 0.1651], ["C", 0.3333, 0.6667, 0.1651], ["C", 0.3333, 0.1667, 0.1651], ["C", 0.5, 0.5, 0.1651], ["C", 0.6667, 0.8333, 0.1651], ["C", 0.5, 1.0, 0.1651], ["C", 0.6667, 0.3333, 0.1651], ["C", 0.8333, 0.6667, 0.1651], ["C", 0.8333, 0.1667, 0.1651], ["Si", 1.0, 0.5, 0.2033], ["Si", 0.1667, 0.8333, 0.2033], ["Si", 0.0, 0.0, 0.2033], ["Si", 0.1667, 0.3333, 0.2033], ["Si", 0.3333, 0.6667, 0.2033], ["Si", 0.3333, 0.1667, 0.2033], ["Si", 0.5, 0.5, 0.2033], ["Si", 0.6667, 0.8333, 0.2033], ["Si", 0.5, 1.0, 0.2033], ["Si", 0.6667, 0.3333, 0.2033], ["Si", 0.8333, 0.6667, 0.2033], ["Si", 0.8333, 0.1667, 0.2033], ["C", 0.1667, 0.6667, 0.216], ["C", 0.3333, 0.0, 0.216], ["C", 0.1667, 0.1667, 0.216], ["C", 0.3333, 0.5, 0.216], ["C", 0.5, 0.8333, 0.216], ["C", 0.5, 0.3333, 0.216], ["C", 0.6667, 0.6667, 0.216], ["C", 0.8333, 0.0, 0.216], ["C", 0.6667, 0.1667, 0.216], ["C", 0.8333, 0.5, 0.216], ["C", 0.0, 0.8333, 0.216], ["C", 0.0, 0.3333, 0.216], ["H", 0.1667, 0.6667, 0.2376], ["H", 0.3333, 0.0, 0.2376], ["H", 0.1667, 0.1667, 0.2376], ["H", 0.3333, 0.5, 0.2376], ["H", 0.5, 0.8333, 0.2376], ["H", 0.5, 0.3333, 0.2376], ["H", 0.6667, 0.6667, 0.2376], ["H", 0.8333, 0.0, 0.2376], ["H", 0.6667, 0.1667, 0.2376], ["H", 0.8333, 0.5, 0.2376], ["H", 0.0, 0.8333, 0.2376], ["H", 0.0, 0.3333, 0.2376], ["La", 0.0747, 0.886, 0.6173], ["La", 0.3112, 0.5191, 0.7494], ["O", 0.4837, 0.1064, 0.6416], ["O", 0.0246, 0.3925, 0.7788], ["O", 0.1486, 0.3329, 0.9641], ["Ba", 0.5465, 0.5465, 0.6912], ["O", 0.5599, 0.6422, 0.7441], ["O", 0.8693, 0.2481, 0.7084], ["Ba", 0.7904, 0.7211, 0.9401], ["La", 0.4045, 0.3066, 0.6235], ["O", 0.4547, 0.8153, 0.6345], ["La", 0.0305, 0.0149, 0.6835], ["Ba", 0.469, 0.2364, 0.7352], ["O", 0.2775, 0.3622, 0.7886], ["O", 0.6619, 0.8698, 0.5863], ["O", 0.5587, 0.5114, 0.9677], ["La", 0.2354, 0.0227, 0.9357], ["O", 0.8124, 0.1688, 0.5861], ["La", 0.5955, 0.669, 0.8756], ["La", 0.6798, 0.2497, 0.6737], ["Ba", 0.2044, 0.8215, 0.7471], ["La", 0.2362, 0.593, 0.6195], ["O", 0.6745, 0.8335, 0.9667], ["O", 0.8581, 0.7622, 0.8623], ["Ba", 0.1281, 0.5405, 0.9315], ["Ba", 0.3446, 0.8756, 0.6751], ["O", 0.1885, 0.598, 0.7174], ["O", 0.8128, 0.0054, 0.767], ["O", 0.6451, 0.3074, 0.5869], ["O", 0.1742, 0.3432, 0.5881], ["La", 0.9373, 0.1336, 0.9316], ["O", 0.8636, 0.075, 0.8285], ["O", 0.0016, 0.9939, 0.9652], ["O", 0.3352, 0.6664, 0.9653], ["Ba", 0.3853, 0.1981, 0.8651], ["La", 0.8256, 0.7798, 0.7525], ["Ba", 0.1309, 0.4026, 0.6838], ["Ba", 0.9381, 0.645, 0.6838], ["O", 0.8958, 0.308, 0.9123], ["O", 0.6535, 0.4415, 0.647], ["Ba", 0.8043, 0.2801, 0.8127], ["O", 0.408, 0.6254, 0.9044], ["O", 0.6276, 0.3449, 0.8418], ["O", 0.2106, 0.8425, 0.5862], ["Ba", 0.6704, 0.2738, 0.9396], ["O", 0.9511, 0.496, 0.9674], ["O", 0.7629, 0.7107, 0.7964], ["O", 0.3116, 0.3636, 0.714], ["O", 0.3262, 0.7062, 0.7838], ["La", 0.5083, 0.9856, 0.6044], ["La", 0.7226, 0.0274, 0.7273], ["O", 0.0192, 0.5366, 0.8343], ["O", 0.9424, 0.6528, 0.7401], ["Ba", 0.5178, 0.8652, 0.9307], ["O", 0.8522, 0.678, 0.5898], ["O", 0.5338, 0.0625, 0.7082], ["O", 0.9021, 0.3236, 0.6445], ["O", 0.4316, 0.1103, 0.9092], ["O", 0.1532, 0.8226, 0.9652], ["Ba", 0.829, 0.4886, 0.8729], ["La", 0.0538, 0.128, 0.7933], ["O", 0.6777, 0.4036, 0.7057], ["O", 0.3512, 0.4832, 0.6461], ["La", 0.8895, 0.4196, 0.7442], ["Ba", 0.5553, 0.4564, 0.8025], ["O", 0.3289, 0.146, 0.5872], ["O", 0.4657, 0.6093, 0.8353], ["O", 0.1415, 0.1266, 0.6416], ["Ba", 0.6401, 0.7049, 0.6227], ["Ba", 0.0039, 0.7721, 0.8184], ["O", 0.678, 0.3094, 0.7689], ["O", 0.7675, 0.9104, 0.9058], ["O", 0.1441, 0.9101, 0.6993], ["O", 0.0705, 0.9425, 0.7733], ["O", 0.1313, 0.1248, 0.9058], ["La", 0.9882, 0.1906, 0.6155], ["O", 0.812, 0.1635, 0.9672], ["O", 0.9054, 0.8269, 0.6532], ["La", 0.9508, 0.0077, 0.866], ["O", 0.3668, 0.7, 0.5838], ["O", 0.0247, 0.5052, 0.5868], ["La", 0.2147, 0.5308, 0.8147], ["O", 0.496, 0.0258, 0.9665], ["O", 0.3481, 0.1949, 0.9674], ["Ba", 0.3794, 0.408, 0.9302], ["O", 0.9936, 0.0067, 0.5873], ["Ba", 0.6201, 0.8416, 0.8038], ["O", 0.8193, 0.9011, 0.7089], ["O", 0.501, 0.4923, 0.5885], ["O", 0.6297, 0.5115, 0.903], ["O", 0.1339, 0.0571, 0.8354], ["La", 0.8299, 0.4616, 0.6146], ["O", 0.1031, 0.6889, 0.6425]]}, "structure_after_r2scan": {"lattice_angstrom": [[9.228, 5.328, 0.0], [-9.228, 5.328, 0.0], [0.0, 0.0, 49.543]], "sites_fractional": [["Si", 0.0063, 0.5004, 0.5534], ["Si", 0.1747, 0.8323, 0.5536], ["Si", 0.0004, 0.9992, 0.554], ["Si", 0.168, 0.3339, 0.5543], ["Si", 0.3355, 0.6676, 0.5519], ["Si", 0.3327, 0.1657, 0.554], ["Si", 0.5, 0.4982, 0.5554], ["Si", 0.6703, 0.84, 0.5547], ["Si", 0.5012, 0.0018, 0.5425], ["Si", 0.6604, 0.3306, 0.5541], ["Si", 0.8372, 0.6672, 0.5561], ["Si", 0.8333, 0.1675, 0.5536], ["C", 0.169, 0.6666, 0.5397], ["C", 0.3337, 0.0012, 0.5393], ["C", 0.167, 0.1664, 0.5412], ["C", 0.3352, 0.4999, 0.541], ["C", 0.5029, 0.8348, 0.5392], ["C", 0.4983, 0.3328, 0.5407], ["C", 0.6689, 0.6689, 0.5429], ["C", 0.8353, 0.0018, 0.5407], ["C", 0.6685, 0.1692, 0.5398], ["C", 0.8336, 0.4984, 0.5423], ["C", 0.004, 0.8328, 0.5419], ["C", 0.001, 0.3324, 0.5406], ["Si", 0.1661, 0.6659, 0.5022], ["Si", 0.332, 0.0002, 0.5011], ["Si", 0.1667, 0.1672, 0.503], ["Si", 0.3331, 0.499, 0.5029], ["Si", 0.5006, 0.8324, 0.5011], ["Si", 0.4994, 0.334, 0.5029], ["Si", 0.6677, 0.6671, 0.5037], ["Si", 0.8344, 0.0003, 0.5028], ["Si", 0.6682, 0.1684, 0.5012], ["Si", 0.8331, 0.5002, 0.5034], ["Si", 0.0002, 0.8324, 0.5033], ["Si", 0.0006, 0.3328, 0.5028], ["C", 0.1667, 0.5, 0.4897], ["C", 0.3333, 0.8333, 0.4897], ["C", 0.1667, 1.0, 0.4897], ["C", 0.3333, 0.3333, 0.4897], ["C", 0.5, 0.6667, 0.4897], ["C", 0.5, 0.1667, 0.4897], ["C", 0.6667, 0.5, 0.4897], ["C", 0.8333, 0.8333, 0.4897], ["C", 0.6667, 1.0, 0.4897], ["C", 0.8333, 0.3333, 0.4897], ["C", 0.0, 0.6667, 0.4897], ["C", 0.0, 0.1667, 0.4897], ["Si", 0.1667, 0.5, 0.4515], ["Si", 0.3333, 0.8333, 0.4515], ["Si", 0.1667, 1.0, 0.4515], ["Si", 0.3333, 0.3333, 0.4515], ["Si", 0.5, 0.6667, 0.4515], ["Si", 0.5, 0.1667, 0.4515], ["Si", 0.6667, 0.5, 0.4515], ["Si", 0.8333, 0.8333, 0.4515], ["Si", 0.6667, 1.0, 0.4515], ["Si", 0.8333, 0.3333, 0.4515], ["Si", 0.0, 0.6667, 0.4515], ["Si", 0.0, 0.1667, 0.4515], ["C", 0.1667, 0.6667, 0.4388], ["C", 0.3333, 0.0, 0.4388], ["C", 0.1667, 0.1667, 0.4388], ["C", 0.3333, 0.5, 0.4388], ["C", 0.5, 0.8333, 0.4388], ["C", 0.5, 0.3333, 0.4388], ["C", 0.6667, 0.6667, 0.4388], ["C", 0.8333, 0.0, 0.4388], ["C", 0.6667, 0.1667, 0.4388], ["C", 0.8333, 0.5, 0.4388], ["C", 0.0, 0.8333, 0.4388], ["C", 0.0, 0.3333, 0.4388], ["Si", 0.1667, 0.6667, 0.4007], ["Si", 0.3333, 0.0, 0.4007], ["Si", 0.1667, 0.1667, 0.4007], ["Si", 0.3333, 0.5, 0.4007], ["Si", 0.5, 0.8333, 0.4007], ["Si", 0.5, 0.3333, 0.4007], ["Si", 0.6667, 0.6667, 0.4007], ["Si", 0.8333, 0.0, 0.4007], ["Si", 0.6667, 0.1667, 0.4007], ["Si", 0.8333, 0.5, 0.4007], ["Si", 0.0, 0.8333, 0.4007], ["Si", 0.0, 0.3333, 0.4007], ["C", 1.0, 0.5, 0.3881], ["C", 0.1667, 0.8333, 0.3881], ["C", 0.0, 0.0, 0.3881], ["C", 0.1667, 0.3333, 0.3881], ["C", 0.3333, 0.6667, 0.3881], ["C", 0.3333, 0.1667, 0.3881], ["C", 0.5, 0.5, 0.3881], ["C", 0.6667, 0.8333, 0.3881], ["C", 0.5, 1.0, 0.3881], ["C", 0.6667, 0.3333, 0.3881], ["C", 0.8333, 0.6667, 0.3881], ["C", 0.8333, 0.1667, 0.3881], ["Si", 1.0, 0.5, 0.3499], ["Si", 0.1667, 0.8333, 0.3499], ["Si", 0.0, 0.0, 0.3499], ["Si", 0.1667, 0.3333, 0.3499], ["Si", 0.3333, 0.6667, 0.3499], ["Si", 0.3333, 0.1667, 0.3499], ["Si", 0.5, 0.5, 0.3499], ["Si", 0.6667, 0.8333, 0.3499], ["Si", 0.5, 1.0, 0.3499], ["Si", 0.6667, 0.3333, 0.3499], ["Si", 0.8333, 0.6667, 0.3499], ["Si", 0.8333, 0.1667, 0.3499], ["C", 0.1667, 0.6667, 0.3371], ["C", 0.3333, 0.0, 0.3371], ["C", 0.1667, 0.1667, 0.3371], ["C", 0.3333, 0.5, 0.3371], ["C", 0.5, 0.8333, 0.3371], ["C", 0.5, 0.3333, 0.3371], ["C", 0.6667, 0.6667, 0.3371], ["C", 0.8333, 0.0, 0.3371], ["C", 0.6667, 0.1667, 0.3371], ["C", 0.8333, 0.5, 0.3371], ["C", 0.0, 0.8333, 0.3371], ["C", 0.0, 0.3333, 0.3371], ["H", 0.1667, 0.6667, 0.3155], ["H", 0.3333, 0.0, 0.3155], ["H", 0.1667, 0.1667, 0.3155], ["H", 0.3333, 0.5, 0.3155], ["H", 0.5, 0.8333, 0.3155], ["H", 0.5, 0.3333, 0.3155], ["H", 0.6667, 0.6667, 0.3155], ["H", 0.8333, 0.0, 0.3155], ["H", 0.6667, 0.1667, 0.3155], ["H", 0.8333, 0.5, 0.3155], ["H", 0.0, 0.8333, 0.3155], ["H", 0.0, 0.3333, 0.3155], ["Si", 0.9916, 0.4966, 0.999], ["Si", 0.1627, 0.8254, 0.9977], ["Si", 0.9989, 0.001, 0.9979], ["Si", 0.1634, 0.3346, 0.9972], ["Si", 0.3355, 0.6658, 0.9972], ["Si", 0.3316, 0.1688, 0.9995], ["Si", 0.5117, 0.5025, 0.9986], ["Si", 0.6666, 0.8375, 0.9989], ["Si", 0.4932, 0.0003, 0.9981], ["Si", 0.6625, 0.3315, 0.009], ["Si", 0.8307, 0.6682, 0.0086], ["Si", 0.8315, 0.1657, 0.9989], ["C", 0.1642, 0.662, 0.0114], ["C", 0.3269, 0.9978, 0.0116], ["C", 0.1644, 0.1678, 0.0115], ["C", 0.3375, 0.499, 0.0104], ["C", 0.4986, 0.8354, 0.0115], ["C", 0.4974, 0.3326, 0.0139], ["C", 0.6659, 0.6706, 0.0138], ["C", 0.8339, 0.0012, 0.0122], ["C", 0.6643, 0.1653, 0.0127], ["C", 0.8298, 0.5002, 0.0146], ["C", 0.0004, 0.8334, 0.012], ["C", 0.9973, 0.3335, 0.0119], ["Si", 0.1675, 0.6657, 0.0497], ["Si", 0.3314, 0.9983, 0.0499], ["Si", 0.1654, 0.1669, 0.0498], ["Si", 0.3339, 0.4996, 0.0493], ["Si", 0.4991, 0.8337, 0.0497], ["Si", 0.4979, 0.3326, 0.0519], ["Si", 0.6655, 0.6679, 0.0518], ["Si", 0.8342, 0.001, 0.0501], ["Si", 0.6659, 0.1651, 0.0514], ["Si", 0.8338, 0.5, 0.0529], ["Si", 0.0009, 0.8346, 0.0512], ["Si", 0.0008, 0.3334, 0.05], ["C", 0.1667, 0.5, 0.0634], ["C", 0.3333, 0.8333, 0.0634], ["C", 0.1667, 1.0, 0.0634], ["C", 0.3333, 0.3333, 0.0634], ["C", 0.5, 0.6667, 0.0634], ["C", 0.5, 0.1667, 0.0634], ["C", 0.6667, 0.5, 0.0634], ["C", 0.8333, 0.8333, 0.0634], ["C", 0.6667, 1.0, 0.0634], ["C", 0.8333, 0.3333, 0.0634], ["C", 0.0, 0.6667, 0.0634], ["C", 0.0, 0.1667, 0.0634], ["Si", 0.1667, 0.5, 0.1016], ["Si", 0.3333, 0.8333, 0.1016], ["Si", 0.1667, 1.0, 0.1016], ["Si", 0.3333, 0.3333, 0.1016], ["Si", 0.5, 0.6667, 0.1016], ["Si", 0.5, 0.1667, 0.1016], ["Si", 0.6667, 0.5, 0.1016], ["Si", 0.8333, 0.8333, 0.1016], ["Si", 0.6667, 1.0, 0.1016], ["Si", 0.8333, 0.3333, 0.1016], ["Si", 0.0, 0.6667, 0.1016], ["Si", 0.0, 0.1667, 0.1016], ["C", 0.1667, 0.6667, 0.1144], ["C", 0.3333, 0.0, 0.1144], ["C", 0.1667, 0.1667, 0.1144], ["C", 0.3333, 0.5, 0.1144], ["C", 0.5, 0.8333, 0.1144], ["C", 0.5, 0.3333, 0.1144], ["C", 0.6667, 0.6667, 0.1144], ["C", 0.8333, 0.0, 0.1144], ["C", 0.6667, 0.1667, 0.1144], ["C", 0.8333, 0.5, 0.1144], ["C", 0.0, 0.8333, 0.1144], ["C", 0.0, 0.3333, 0.1144], ["Si", 0.1667, 0.6667, 0.1525], ["Si", 0.3333, 0.0, 0.1525], ["Si", 0.1667, 0.1667, 0.1525], ["Si", 0.3333, 0.5, 0.1525], ["Si", 0.5, 0.8333, 0.1525], ["Si", 0.5, 0.3333, 0.1525], ["Si", 0.6667, 0.6667, 0.1525], ["Si", 0.8333, 0.0, 0.1525], ["Si", 0.6667, 0.1667, 0.1525], ["Si", 0.8333, 0.5, 0.1525], ["Si", 0.0, 0.8333, 0.1525], ["Si", 0.0, 0.3333, 0.1525], ["C", 1.0, 0.5, 0.1651], ["C", 0.1667, 0.8333, 0.1651], ["C", 0.0, 0.0, 0.1651], ["C", 0.1667, 0.3333, 0.1651], ["C", 0.3333, 0.6667, 0.1651], ["C", 0.3333, 0.1667, 0.1651], ["C", 0.5, 0.5, 0.1651], ["C", 0.6667, 0.8333, 0.1651], ["C", 0.5, 1.0, 0.1651], ["C", 0.6667, 0.3333, 0.1651], ["C", 0.8333, 0.6667, 0.1651], ["C", 0.8333, 0.1667, 0.1651], ["Si", 1.0, 0.5, 0.2033], ["Si", 0.1667, 0.8333, 0.2033], ["Si", 0.0, 0.0, 0.2033], ["Si", 0.1667, 0.3333, 0.2033], ["Si", 0.3333, 0.6667, 0.2033], ["Si", 0.3333, 0.1667, 0.2033], ["Si", 0.5, 0.5, 0.2033], ["Si", 0.6667, 0.8333, 0.2033], ["Si", 0.5, 1.0, 0.2033], ["Si", 0.6667, 0.3333, 0.2033], ["Si", 0.8333, 0.6667, 0.2033], ["Si", 0.8333, 0.1667, 0.2033], ["C", 0.1667, 0.6667, 0.216], ["C", 0.3333, 0.0, 0.216], ["C", 0.1667, 0.1667, 0.216], ["C", 0.3333, 0.5, 0.216], ["C", 0.5, 0.8333, 0.216], ["C", 0.5, 0.3333, 0.216], ["C", 0.6667, 0.6667, 0.216], ["C", 0.8333, 0.0, 0.216], ["C", 0.6667, 0.1667, 0.216], ["C", 0.8333, 0.5, 0.216], ["C", 0.0, 0.8333, 0.216], ["C", 0.0, 0.3333, 0.216], ["H", 0.1667, 0.6667, 0.2376], ["H", 0.3333, 0.0, 0.2376], ["H", 0.1667, 0.1667, 0.2376], ["H", 0.3333, 0.5, 0.2376], ["H", 0.5, 0.8333, 0.2376], ["H", 0.5, 0.3333, 0.2376], ["H", 0.6667, 0.6667, 0.2376], ["H", 0.8333, 0.0, 0.2376], ["H", 0.6667, 0.1667, 0.2376], ["H", 0.8333, 0.5, 0.2376], ["H", 0.0, 0.8333, 0.2376], ["H", 0.0, 0.3333, 0.2376], ["La", 0.0555, 0.8549, 0.6179], ["La", 0.3104, 0.4669, 0.7505], ["O", 0.4797, 0.0784, 0.6411], ["O", 0.0298, 0.3413, 0.7798], ["O", 0.1491, 0.3344, 0.9645], ["Ba", 0.5742, 0.5305, 0.6941], ["O", 0.5605, 0.5769, 0.749], ["O", 0.8692, 0.189, 0.7065], ["Ba", 0.7984, 0.7357, 0.939], ["La", 0.4242, 0.2923, 0.6226], ["O", 0.4514, 0.7866, 0.6354], ["La", 0.9877, 0.9478, 0.6851], ["Ba", 0.4798, 0.2057, 0.7359], ["O", 0.2791, 0.3121, 0.7882], ["O", 0.659, 0.861, 0.5868], ["O", 0.5679, 0.5081, 0.968], ["La", 0.2486, 0.0157, 0.9363], ["O", 0.8174, 0.1709, 0.5862], ["La", 0.598, 0.6205, 0.8738], ["La", 0.6831, 0.2145, 0.6735], ["Ba", 0.1971, 0.7735, 0.7486], ["La", 0.2313, 0.5626, 0.6194], ["O", 0.6722, 0.8269, 0.9669], ["O", 0.8677, 0.7309, 0.8694], ["Ba", 0.1287, 0.5643, 0.9335], ["Ba", 0.337, 0.859, 0.6741], ["O", 0.1618, 0.5285, 0.7194], ["O", 0.8115, 0.9564, 0.7683], ["O", 0.6433, 0.3103, 0.5867], ["O", 0.1657, 0.3349, 0.5875], ["La", 0.96, 0.15, 0.9321], ["O", 0.8639, 0.0307, 0.8304], ["O", 0.0013, 0.9905, 0.9653], ["O", 0.3384, 0.6649, 0.9648], ["Ba", 0.3971, 0.1759, 0.867], ["La", 0.8237, 0.7351, 0.7552], ["Ba", 0.1417, 0.3455, 0.6838], ["Ba", 0.9502, 0.5946, 0.6845], ["O", 0.9088, 0.3245, 0.9132], ["O", 0.6522, 0.4089, 0.6466], ["Ba", 0.8001, 0.2322, 0.8124], ["O", 0.4503, 0.6366, 0.9039], ["O", 0.6315, 0.3012, 0.8406], ["O", 0.2097, 0.8441, 0.5858], ["Ba", 0.6712, 0.2718, 0.94], ["O", 0.9436, 0.4891, 0.968], ["O", 0.7642, 0.671, 0.8003], ["O", 0.3316, 0.3366, 0.7138], ["O", 0.3277, 0.6603, 0.7843], ["La", 0.4892, 0.9464, 0.6043], ["La", 0.7106, 0.9901, 0.73], ["O", 0.0187, 0.4967, 0.8341], ["O", 0.9375, 0.6023, 0.7436], ["Ba", 0.5364, 0.8749, 0.9284], ["O", 0.8481, 0.6678, 0.5894], ["O", 0.5324, 0.0285, 0.7071], ["O", 0.9117, 0.3126, 0.6445], ["O", 0.4335, 0.0611, 0.9092], ["O", 0.1455, 0.8113, 0.965], ["Ba", 0.8329, 0.4469, 0.873], ["La", 0.0546, 0.0833, 0.7951], ["O", 0.691, 0.369, 0.7053], ["O", 0.3423, 0.445, 0.6443], ["La", 0.9061, 0.3745, 0.7435], ["Ba", 0.5518, 0.4139, 0.8025], ["O", 0.3274, 0.1449, 0.5863], ["O", 0.4579, 0.5526, 0.8352], ["O", 0.0961, 0.0731, 0.6442], ["Ba", 0.634, 0.6847, 0.6229], ["Ba", 0.0059, 0.7368, 0.8215], ["O", 0.6859, 0.2346, 0.7658], ["O", 0.8018, 0.9312, 0.909], ["O", 0.1205, 0.856, 0.7005], ["O", 0.0692, 0.8942, 0.7755], ["O", 0.1511, 0.1234, 0.9068], ["La", 0.9867, 0.1709, 0.6155], ["O", 0.8127, 0.1587, 0.9667], ["O", 0.8813, 0.7652, 0.6548], ["La", 0.961, 0.981, 0.8683], ["O", 0.3581, 0.6919, 0.584], ["O", 0.0266, 0.5057, 0.586], ["La", 0.2109, 0.4848, 0.8149], ["O", 0.4922, 0.0205, 0.9661], ["O", 0.3515, 0.1963, 0.9672], ["Ba", 0.3776, 0.4131, 0.9318], ["O", 0.9926, 0.9947, 0.587], ["Ba", 0.619, 0.7986, 0.8051], ["O", 0.7747, 0.832, 0.7107], ["O", 0.4967, 0.4862, 0.5881], ["O", 0.5947, 0.4415, 0.8997], ["O", 0.1392, 0.0228, 0.8372], ["La", 0.8346, 0.4448, 0.615], ["O", 0.1045, 0.6689, 0.6405]]}, "definitions": "The barrier for holes is the channel's valence edge less the insulator's, and that for electrons is the insulator's conduction edge less the channel's. By our own rule, the glass's valence edge passes over one filled level for every 20 anions, which in oxides usually puts it 0.2 to 0.7 eV under the highest, and with nitrogen can put it further. Its conduction edge passes over up to as many empty levels that are spread over fewer than ten atoms.", "run_times": ["r²SCAN and HSE06 on the channel's crystal (8 atoms): 8 s on 16 vCPUs (Intel Xeon).", "melt, quench and vibrations of the glass with PET-MAD, 6 runs (90 atoms): 2,168 to 2,321 s each on 4 vCPUs (AMD EPYC).", "r²SCAN relaxation of the glass in the DFT code, 6 runs (90 atoms): 273 to 904 s each on 16 vCPUs (AMD EPYC, Intel Xeon).", "levels of the glass in the DFT code, once with HSE06 and twice with dielectric-dependent PBE0, 6 runs (90 atoms): 292 to 607 s each on 16 vCPUs (AMD EPYC, Intel Xeon).", "melt and quench of the insulator on the channel with PET-MAD, 10 runs (261 atoms): 976 to 1,851 s each on 16 vCPUs (AMD EPYC).", "r²SCAN relaxation of the stack in the DFT code, 10 runs (357 atoms): 271 to 457 s each on 16 vCPUs (AMD EPYC, Intel Xeon)."]}